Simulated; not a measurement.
{"what": "Modifying a surface, as before an etch: added O, on bare Rh(100)", "coverage": "24 O atoms in the cell, which is 20.9 per nm², or 3/2 for each (1×1) cell of the unreconstructed face", "series": "The coverage changes, through 1, 4, 8, 12, 16, 24 and 32 in the cell.", "method": "Plane-wave PAW DFT in our DFT code, with a smooth cutoff centred on 570 eV, a Γ-centred 3×3 mesh, a dipole correction, and Gaussian smearing of 0.2 eV, extrapolated to zero. Slabs and gases were relaxed in r²SCAN+rVV10. RPBE and rev-vdW-DF2 are single points on the r²SCAN+rVV10 structures and lattice, and of those only rev-vdW-DF2 has dispersion. The cell keeps the untreated lattice, so a modified layer can be strained. Energies have no zero-point, thermal or spin–orbit terms, and none is a barrier. Each slab's energy had a search for lower electronic states, spin-polarised ones included. Each gas is the lowest of a few shapes, in each functional's own lowest spin, which needn't be the measured ground state.", "starting_surface": "Rh₈₀, over 114.8 Å². The slab was cut from the bulk crystal, with 5 atomic layers. The lowest 2 are held at the bulk's places.", "search": "Basin hopping with short anneals, on the learned potentials PET-MAD-XS and PET-MAD-S (1.6), which have no spin, tried 25,823 structures, with the added atoms on the surface, in its bonds and beneath it. From the lowest, 200 more were tried on another learned potential. The lowest structures on like materials, at a lower coverage (repeated at other sites) and at a neighbouring coverage (after a further search) were also tried here, first on a learned potential. The surface's own atoms could move, but none was added or lost. A structure didn't count if a molecule had come off, if two like added atoms had bonded, if one lay among the held atoms, or if it stood over 6 Å above the starting top. DFT calculated 20 of them and relaxed 2, with PET-MAD-S choosing the optimiser's steps. DFT ranked them without spin, apart from the few that had a search for lower states, and then tried 17 of the others again with spin. The lowest in this cell needn't be the real surface's form, nor one that it can reach.", "known_errors": "This kind's check against measurements passed for structures, and missed for energies and levels. In r²SCAN+rVV10, 25 bond lengths of adatoms on metals, Si and Ge were off by a mean 1.3% (0.03 Å), and the commonest site was right in all 30 layers, though for I on Ni(100) the lowest structure was a rebuilt one, and not the measured overlayer. It overbound H, O, Cl and I on metals by a mean 12% of the bond to the free atom (0.41 eV in 14 cases, against a mark of 8%), and by 28% in the four with a halogen. On those 14, rev-vdW-DF2 erred by 12% and RPBE by 5%. They take the lowest calculated coverage, which can be below the measured one. In r²SCAN+rVV10, eight changes of a work function, ionisation energy or electron affinity were off by a mean 38% (0.51 eV, against a mark of 25%), and 11 of 12 measured signs were right. The largest error was 87% (2.6 eV), for O on diamond, where the search found a rebuilt layer that the real surface needn't have. Against nine measured enthalpies of reactions among main-group gases, the bare electronic energies were off by a mean 2% (0.16 eV) in r²SCAN+rVV10, 8% in RPBE, 5% in rev-vdW-DF2 and 2% in HSE06. Against four of tungsten's fluorides, which also lack spin–orbit coupling, r²SCAN+rVV10 overbound by a mean 7% (0.9 eV). Removal energies haven't been checked against measurements, and aren't etch rates. They can jump by several eV between coverages, with how well the hole heals. Of about 1,600 whose remaining atoms another calculation also reached, a fifth were over 10% lower with the rest in its lowest known form. RPBE's removal energies can be far below the others'. In one test each on Si, TiN and HfO₂, relaxing the slabs in RPBE at its own volume raised them by 1, 5 and 19% (up to 0.65 eV), which closed under a fifth of that difference. A second search, twice as hard and from another seed, ended over 0.05 eV a cell above or below the first in 3 of 78 plain overlayers, and in 33 of 76 rebuilt layers. Those 33 differed by a median 3% of the mean reaction energy (0.04 eV), and four by over 10%. On the same structures and one k-point, VASP differed from our DFT code by a mean 0.7% in both 173 reaction energies (0.01 eV) and 100 removal energies (0.03 eV). Lower structures can still have been missed. A rebuilt layer's shift of levels depends on the structure that its search ended in, which all the methods share. In 76 such layers a second search moved it by a mean 22% (0.24 eV) in r²SCAN+rVV10, and by up to 2 eV, with a change of sign. It moved 78 plain overlayers' shifts by a mean 4%, and seven of those by 0.05 to 0.5 eV.", "doubts": ["Some of these results are doubtful; see the notes after them."], "lowest_structure_in_r²SCAN+rVV10": "Back bonds broken in the cell: 56. Added atoms that lie beneath a neighbour: 12. Atoms other than H, N, O, S and halogens that lie over 1.2 Å from the starting places that they best match: 12 Rh (up to 1.8 Å). With so many moved, another matching of the atoms could give far fewer broken and new bonds. New bonds among the surface's own atoms: 12 Rh–Rh.", "reaction_energies_eV (negative is downhill)": [{"reaction": "1/2 O₂(g) → O(surface)", "mean_from_the_starting_surface": {"r²SCAN+rVV10": -1.59, "RPBE": -0.89, "rev-vdW-DF2": -1.43}, "methods_on_its_sign": "they agree", "mean_from_16_to_24_in_the_cell": {"r²SCAN+rVV10": -1.18, "RPBE": -0.33, "rev-vdW-DF2": -0.93}}, {"reaction": "O(g) → O(surface)", "mean_from_the_starting_surface": {"r²SCAN+rVV10": -4.42, "RPBE": -3.79, "rev-vdW-DF2": -4.51}, "methods_on_its_sign": "they agree"}, {"reaction": "H₂O(g) → O(surface) + H₂(g)", "mean_from_the_starting_surface": {"r²SCAN+rVV10": 0.9, "RPBE": 1.47, "rev-vdW-DF2": 1.0}, "methods_on_its_sign": "they agree"}], "taking_off_an_atom": {"about": "The energy to take one atom of the surface into the gas, alone or with ligands from within 5 Å. PET-MAD-S ranked up to 12 unlike atoms that have enough within that reach, mostly with only their own and the nearest others, and DFT relaxed what the easiest of those left behind. That had no further search, so each value is an upper bound on its reaction's energy in this cell. A lone atom was taken from a modified site. Bonds and moves are net changes, since a like atom can drop into the hole. Only these products were tried.", "from_this_surface": [{"leaves_as": "Rh(g)", "its_unpaired_electrons_in_r²SCAN+rVV10": 3, "energy_eV": {"r²SCAN+rVV10": 6.62, "RPBE": 5.16, "rev-vdW-DF2": 6.56}, "methods_on_the_sign": "they agree", "bonds_cut": {"Rh–Rh": 4, "Rh–O": 4}, "atoms_tried": 3, "largest_move_of_the_rest_Å": 0.21, "doubts": ["Some of these results are doubtful; see the notes after them."], "notes_on_the_results": {"doubts": ["It's magnetic in r²SCAN+rVV10 (17.1 μB over all atoms) but hardly or not at all in RPBE, so that may be r²SCAN's known excess of magnetism.", "In r²SCAN+rVV10 the program warned of: unconfirmed state.", "In RPBE the program warned of: unconfirmed state.", "In rev-vdW-DF2 the program warned of: unconfirmed state."]}}, {"leaves_as": "RhO₂(g)", "its_unpaired_electrons_in_r²SCAN+rVV10": 1, "energy_eV": {"r²SCAN+rVV10": 6.99, "RPBE": 4.1, "rev-vdW-DF2": 5.9}, "methods_on_the_sign": "they agree", "bonds_cut": {"Rh–Rh": 6, "Rh–O": 8}, "net_bonds_gained_by_the_rest": {"Rh–Rh": 8}, "its_ligands": "It had 2 of its 2 ligands already.", "atoms_tried": 3, "largest_move_of_the_rest_Å": 0.96, "doubts": ["Some of these results are doubtful; see the notes after them."], "notes_on_the_results": {"doubts": ["It's magnetic in r²SCAN+rVV10 (16.3 μB over all atoms) but hardly or not at all in RPBE, so that may be r²SCAN's known excess of magnetism.", "In RPBE the program warned of: unconfirmed state.", "In rev-vdW-DF2 the program warned of: unconfirmed state."]}}], "from_the_starting_surface": [{"leaves_as": "Rh(g)", "its_unpaired_electrons_in_r²SCAN+rVV10": 3, "energy_eV": {"r²SCAN+rVV10": 6.48, "RPBE": 5.55, "rev-vdW-DF2": 6.83}, "methods_on_the_sign": "they agree", "bonds_cut": {"Rh–Rh": 8}, "atoms_tried": 1, "largest_move_of_the_rest_Å": 0.04, "doubts": ["Some of these results are doubtful; see the notes after them."], "notes_on_the_results": {"doubts": ["In r²SCAN+rVV10 the program warned of: unconfirmed nonmagnetic state."]}}]}, "the_modified_layer": {"about": "All in r²SCAN+rVV10, as means over each group. For the surface's own atoms, two numbers are the values before and after the modification. Bonds are judged by distance. A back bond joins two of the starting surface's atoms, other than H and terminal groups, and counts as broken once it's 25% longer or another atom has gone into it. ICOHP (more negative for a stronger covalent bond, and not a bond energy) and the bond order ICOBI come from our DFT code's own, still provisional projection, and compare only between bonds of the same elements. Bader's charges are left out where their basins are in doubt. Löwdin's depend on the projection, and show only trends.", "added_atoms": [{"atoms": "12 O, bonded to 3 Rh", "height_over_those_Å": 1.06, "Bader_charge_e": -0.78, "Löwdin_charge_e": -0.58, "O–Rh": {"length_Å": 1.967, "range_Å": [1.95, 2.0], "ICOHP_eV": -3.67, "ICOBI": 0.53}}, {"atoms": "8 O, bonded to 4 Rh, with at least one of those over 0.6 Å above it", "height_over_those_Å": -0.33, "Bader_charge_e": -0.95, "Löwdin_charge_e": -0.7, "O–Rh": {"length_Å": 2.005, "range_Å": [1.95, 2.03], "ICOHP_eV": -2.99, "ICOBI": 0.35}}, {"atoms": "4 O, bonded to 5 Rh, with at least one of those over 0.6 Å above it", "height_over_those_Å": -0.07, "Bader_charge_e": -0.99, "Löwdin_charge_e": -0.75, "O–Rh": {"length_Å": 2.102, "range_Å": [2.07, 2.15], "ICOHP_eV": -2.27, "ICOBI": 0.28}}], "lowest_and_highest_added_atom_over_the_starting_top_Å": [-0.12, 2.18], "mean_distance_to_the_nearest_like_added_atom_Å": {"O": 2.66}, "the_surface's_atoms": [{"atoms": "16 Rh, bonded to 1 O of the added atoms", "rise_Å": -0.04, "Bader_charge_e": [0.05, 0.22], "change_of_Löwdin_charge_e": 0.11, "size_of_the_Hirshfeld_moment_μB": [0, 0.11], "back_bonds_an_atom": {"before": 12.0, "kept": 8.5, "broken": 3.5}, "kept_back_bonds": {"to": "Rh", "length_Å": [2.681, 2.692], "ICOHP_eV": [-1.18, -1.22], "ICOBI": [0.202, 0.23]}}, {"atoms": "12 Rh, bonded to 4 O of the added atoms", "rise_Å": 1.08, "Bader_charge_e": [-0.04, 0.94], "change_of_Löwdin_charge_e": 0.69, "back_bonds_an_atom": {"before": 8.0, "kept": 4.7, "broken": 3.3, "new": {"Rh": 1.3}}, "kept_back_bonds": {"to": "Rh", "length_Å": [2.67, 2.856], "ICOHP_eV": [-1.41, -0.53], "ICOBI": [0.278, 0.135]}}, {"atoms": "4 Rh, bonded to 6 O of the added atoms", "rise_Å": 1.16, "Bader_charge_e": [-0.04, 1.44], "change_of_Löwdin_charge_e": 1.1, "back_bonds_an_atom": {"before": 8.0, "kept": 4.0, "broken": 4.0, "new": {"Rh": 2.0}}, "kept_back_bonds": {"to": "Rh", "length_Å": [2.679, 2.838], "ICOHP_eV": [-1.44, -0.26], "ICOBI": [0.283, 0.072]}}], "broken_back_bonds_in_the_cell": 56, "the_cell's_net_and_summed_absolute_moments_μB": {"after": [10.13, 16.5], "note": "13.3 of that last sum lies on the held atoms at the slab's back, and not in the modified layer."}}, "levels_eV": {"work_function_before_and_after": {"r²SCAN+rVV10": [5.2, 6.82], "RPBE": [4.92, 6.34], "rev-vdW-DF2": [5.38, 6.76]}, "its_change": {"r²SCAN+rVV10": 1.62, "RPBE": 1.42, "rev-vdW-DF2": 1.38}}, "other_structures": {"others_that_r²SCAN+rVV10_relaxed_to_within_0.01_to_0.2_eV_a_cell": 0}, "structure": {"about": "Relaxed in r²SCAN+rVV10, in Cartesian Å, and without its 32 deepest atoms.", "cell": [[10.714, 0.0, 0.0], [0.0, 10.714, 0.0], [0.0, 0.0, 27.0]], "added": ["O 1.97 2.68 11.69", "O 7.33 2.68 11.69", "O 1.97 5.35 11.69", "O 7.33 5.36 11.69", "O 1.97 8.04 11.69", "O 7.33 8.03 11.69", "O 7.33 0.00 11.69", "O 1.97 10.71 11.69", "O 4.56 4.02 11.66", "O 9.91 1.34 11.66", "O 9.91 6.70 11.66", "O 4.56 9.38 11.66", "O 10.67 10.70 9.53", "O 5.31 2.66 9.53", "O 5.31 8.02 9.53", "O 5.31 0.01 9.53", "O 10.67 5.34 9.53", "O 5.31 5.37 9.53", "O 10.66 2.69 9.53", "O 10.67 8.05 9.53", "O 7.92 4.02 9.39", "O 7.92 9.37 9.39", "O 2.56 6.70 9.39", "O 2.56 1.34 9.39"], "others": ["Rh 6.30 4.02 10.67", "Rh 0.94 1.34 10.67", "Rh 0.94 6.70 10.67", "Rh 6.30 9.38 10.67", "Rh 1.02 4.02 10.64", "Rh 6.37 1.34 10.64", "Rh 6.37 6.70 10.64", "Rh 1.02 9.37 10.64", "Rh 3.59 2.70 10.57", "Rh 3.59 5.34 10.57", "Rh 8.94 0.02 10.57", "Rh 8.94 5.38 10.57", "Rh 8.94 2.66 10.57", "Rh 3.59 8.06 10.57", "Rh 8.94 8.01 10.57", "Rh 3.59 10.69 10.57", "Rh 8.03 2.64 7.74", "Rh 2.68 8.07 7.74", "Rh 8.03 8.00 7.74", "Rh 2.68 2.71 7.74", "Rh 8.03 5.39 7.74", "Rh 2.68 10.68 7.74", "Rh 8.03 0.04 7.74", "Rh 2.68 5.32 7.74", "Rh 5.35 5.36 7.58", "Rh 5.35 8.04 7.58", "Rh 5.35 2.68 7.58", "Rh 10.70 8.04 7.58", "Rh 10.70 0.00 7.58", "Rh 10.70 2.68 7.58", "Rh 10.70 5.36 7.58", "Rh 5.35 10.71 7.58", "Rh 3.99 4.02 5.79", "Rh 3.99 9.37 5.79", "Rh 9.35 6.70 5.79", "Rh 9.35 1.34 5.79", "Rh 6.72 6.70 5.79", "Rh 6.72 1.34 5.79", "Rh 1.36 9.37 5.79", "Rh 1.36 4.02 5.79", "Rh 6.71 4.02 5.78", "Rh 6.71 9.37 5.78", "Rh 1.35 6.70 5.78", "Rh 1.35 1.34 5.78", "Rh 4.01 6.70 5.77", "Rh 4.01 1.34 5.77", "Rh 9.37 9.37 5.77", "Rh 9.37 4.02 5.77"]}, "notes_on_the_results": {"doubts": ["It's magnetic in r²SCAN+rVV10 (16.5 μB over all atoms) but hardly or not at all in RPBE, so that may be r²SCAN's known excess of magnetism.", "In r²SCAN+rVV10 the program warned of: unconfirmed state.", "In RPBE the program warned of: unconfirmed state.", "In rev-vdW-DF2 the program warned of: unconfirmed state.", "Of the starting surface: In r²SCAN+rVV10 the program warned of: unconfirmed nonmagnetic state."]}, "run_times": ["r²SCAN+rVV10 relaxation of the starting surface in our DFT code, with other functionals' single points (80 atoms): 3,024 s on 16 vCPUs (AMD EPYC).", "r²SCAN+rVV10 relaxations of a gas in our DFT code, with other functionals' single points, 6 runs (1 to 3 atoms): 29 to 2,638 s each on 8 vCPUs (AMD EPYC).", "relaxations with the treatment undone, on the learned potential PET-MAD-S (1.6): 14 s on 32 vCPUs (AMD EPYC).", "r²SCAN+rVV10 relaxations of the surfaces that products leave behind, in our DFT code, with other functionals' single points, 2 runs (79 to 103 atoms): 1,570 to 6,887 s each on 32 vCPUs (AMD EPYC).", "basin hopping on the learned potentials PET-MAD-XS and PET-MAD-S (1.6), 3 runs (104 atoms): 2,158 to 4,361 s each on 16 vCPUs (AMD EPYC).", "random changes to structures, with no calculation: 9 s on 4 vCPUs (AMD EPYC).", "relaxations with a learned potential, and not DFT, 3 runs (104 atoms): 1 to 20 s each on one shared H100.", "r²SCAN+rVV10 relaxations of a coverage's candidates in our DFT code, with other functionals' single points, 2 runs (104 atoms): 6,116 to 7,539 s each on 32 vCPUs (AMD EPYC)."]}